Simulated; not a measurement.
{"formula": "Ba3Fe2RhO9", "space_group": "P-3m1", "property": "band gap and magnetic moments under pressure", "method": {"name": "r²SCAN+U (U = 2.5 eV on Fe), from cells of slightly less and more volume with the shape and atoms relaxed, at 0 K", "program": "dft", "known_error": "In our tests of r²SCAN on nine mostly stiff crystals without moments, the gap's dE/d ln V was on average 1.0 eV from the measured one and its dE/dP 7 meV per GPa, though a soft crystal's error per GPa can be many times that, and those tests say nothing of a magnet's slopes."}, "notes": ["The remaining notes are on the crystal's structure and ground state.", "r²SCAN+U can choose the wrong magnetic order, or give one to a crystal that really has none."], "caution": "Some of these results are doubtful; see the notes after them.", "structure": {"cell": {"a": 5.693, "c": 6.982}, "sites": [["Ba", "1a", 0, 0, 0], ["Ba", "2d", "1/3", "2/3", 0.3359], ["Fe", "2d", "1/3", "2/3", 0.8543], ["Rh", "1b", 0, 0, 0.5], ["O", "3e", 0.5, 0, 0], ["O", "6i", 0.1618, 0.8382, 0.6605]], "relaxed_in": "r²SCAN+U (U = 2.5 eV on Fe)", "starting_structure": "a calculated one from the Alexandria database"}, "values": {"gap_slope_with_pressure_meV_per_GPa": null, "gap_slope_with_log_volume_eV": null, "least_direct_gap_slope_with_log_volume_eV": -0.27, "log_moment_slope_with_log_volume": 0.06, "hydrostatic_bulk_modulus_GPa": 140}, "ground_state": {"method": "r²SCAN+U", "program": "dft", "energy_above_hull_meV_per_atom": 15, "band_gap_eV": 0.45, "magnetic_order": "antiferromagnetic"}, "notes_on_the_results": {"notes": ["With 2% less and more volume (steps of 0.02 in ln V), and the shape and atoms relaxed, in the same magnetic order, the pressure changes by +2.95 and −2.66 GPa, which is a bulk modulus of 140 GPa. Each 1% of volume changes a by 0.32% and c by 0.35%.", "The r²SCAN+U gap changes by −18 meV when squeezed and by −10 meV when stretched. Those make no single slope. The squeezed side alone gives a dE/d ln V of 0.89 eV and the stretched side −0.48, and neither counts as a result.", "The least direct gap changes by +6 meV when squeezed and by −5 meV when stretched, so its dE/d ln V is −0.27 eV and its dE/dP is 1.9 meV per GPa.", "The integral of the spin density's size, which is 0.80 μB per atom, changes by −0.12% when squeezed and by +0.10% when stretched, so d ln m/d ln V is 0.06.", "A slope of under 1 eV in the volume is within the method's error, so even its sign is unsure.", "The remaining notes are on the crystal's structure and ground state.", "The crystal lies 15 meV per atom above another structure of this formula, one built by analogy with a form of Ba₃Fe₂TiO₉, in space group P6_3mc.", "The crystal has moments on Rh, which has no U, and in our tests on such compounds the gap in r²SCAN+U was typically a third of HSE06's.", "The ground state leaves out spin–orbit coupling, which is strong on Rh, and can change or remove the moments, and with them the order and any gap."]}, "run_times": {"this_property": ["r²SCAN+U relaxation in a fixed cell, 5 runs (30 atoms, 144 k-points, spin-polarised): from 25 s (2 steps) to 39 s (5 steps) on 16 vCPUs (AMD EPYC), summing to 2.7 min.", "r²SCAN+U single point with band energies, 3 runs (30 atoms, 144 k-points, spin-polarised): from 27 s (bands at 20 k-points) to 30 s (bands at 43 k-points) on 16 vCPUs (AMD EPYC), summing to 86 s.", "Together these used 66 vCPU-minutes."]}}